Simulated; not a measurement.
{"formula": "Mg6IrAu5", "space_group": "Cmmm", "property": "Bader charges", "method": {"name": "r²SCAN, with Bader's analysis of the density", "program": "our DFT code", "known_error": "In our tests on over 100 crystals, our DFT code's and VASP's mean charges of an element differed by 0.01 e in the median, and by about 0.3 e at most, in perchlorates, where our DFT code's match a calculation with all the electrons."}, "notes": ["Sites are numbered by element in the order of the structure's list, and are given only where an element's atoms differ by 0.05 e or more.", "A Bader charge is not an oxidation state: in a salt it's usually smaller, and in an alloy it also counts how the atoms share the space.", "Our own script averages the atoms' charges, and gives any maximum of the density on a bond between two like atoms of a non-metal or metalloid to those atoms.", "Electrons between the atoms, as in an electride, count as an atom's unless the density has a maximum there.", "The values leave out spin–orbit coupling."], "structure": {"cell": {"a": 4.65, "b": 14.008, "c": 6.25}, "sites": [["Mg", "4k", 0, 0, 0.2432], ["Mg", "8n", 0, 0.3379, 0.2441], ["Ir", "2b", 0.5, 0, 0], ["Au", "2c", 0.5, 0, 0.5], ["Au", "4i", 0, 0.1652, 0], ["Au", "4j", 0, 0.171, 0.5]], "relaxed_in": "r²SCAN", "starting_structure": "a calculated one from the Alexandria database"}, "values": {"mean_charges_e": {"Mg": 1.62, "Ir": -2.06, "Au": -1.53}, "charges_of_unlike_sites_e": {"Au1": -1.61, "Au2": -1.54, "Au3": -1.49}, "mean_basin_volumes_Å3": {"Mg": 5.5, "Ir": 29.6, "Au": 28.2}}, "ground_state": {"method": "r²SCAN", "program": "our DFT code", "energy_above_hull_meV_per_atom": 20, "magnetic_order": "none"}, "run_times": {"this_property": ["Our DFT code, r²SCAN single point with Bader charges (12 atoms, 432 k-points): 46 s on 4 vCPUs (AMD EPYC)."]}}